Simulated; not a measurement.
{"formula": "Li3Mg2USe6", "space_group": "C2/m", "property": "refractive index and optical absorption", "method": {"name": "r²SCAN by independent particles, moved to HSE06's gap, without excitons, local fields, phonons or spin–orbit coupling", "program": "dft", "known_error": "We have no test on magnets, and in our tests on 54 other crystals with direct gaps over 1.2 eV, it missed the refractive index measured below the gap by 3% on average."}, "notes": ["In a magnet one shift for all transitions is crude, and those within an ion's own shell, which colour many such crystals, are missing. With uranium, spin–orbit coupling could lower the edge by anything from almost nothing to about 1.2 eV, and no value from this spectrum is corrected for that. If p, d or f levels of uranium form a band edge, spin–orbit coupling mixes them, which can brighten a weak or forbidden transition, though not one that parity forbids, and can shrink the spread between polarisations. r²SCAN misplaces the f levels of uranium, so the transitions from or to them are unreliable.", "Spin–orbit coupling, which is left out, splits a partly filled f shell, and may change the gap and this spectrum markedly.", "The onsets share the error of HSE06's gap. We have no test on such magnets, and in our tests on four magnetic dioxides of actinides HSE06 missed the measured gap by 0.3 eV on average.", "The remaining notes are on the crystal's structure and ground state.", "A partly filled 5f shell has several states in r²SCAN, and a calculation can end in one that is up to 0.1 eV per atom above the lowest, with another gap and another ranking of the magnetic orders.", "The ground state's moments on uranium are the spins alone, without the orbital moments that spin–orbit coupling brings. The real moments on uranium, and their order, may be quite different, or they may vanish.", "r²SCAN puts the filled 5f levels of uranium too high and the empty ones too low, so the real gap may be much wider than r²SCAN's.", "With spin–orbit coupling a gap in r²SCAN is usually too narrow, so it needn't be nearer the real one than the gap without.", "r²SCAN can choose the wrong magnetic order, or give one to a crystal that really has none."], "caution": "The crystal's structure or ground state is in some doubt; see the notes after the results.", "values": {"refractive_index_at_long_wavelengths": 2.56, "electronic_permittivity": 6.58, "refractive_index_at_589_nm": 2.91, "refractive_index_at_589_nm_by_polarisation": {"nearly perpendicular to the ab plane": 2.82, "at 31° from a": 2.95, "at 31° from b": 2.97}, "birefringence_at_long_wavelengths": 0.082, "birefringence_at_589_nm": 0.15, "abbe_number": null, "onset_of_direct_absorption_at_1_per_μm_eV": 2.32, "onset_above_band_gap_eV": 0.21, "onset_of_direct_absorption_at_10_per_μm_eV": 2.52, "direct_absorption_at_589_nm_per_μm": 0, "efficiency_of_an_ideal_solar_cell_0.5_μm_thick_by_direct_absorption_percent": 15.0}, "structure": {"cell": {"a": 6.763, "b": 11.713, "c": 6.827, "beta": 109.25}, "sites": [["Li", "2a", 0, 0, 0], ["Li", "4g", 0, 0.3373, 0], ["Mg", "4h", 0, 0.1672, 0.5], ["U", "2d", 0, 0.5, 0.5], ["Se", "4i", 0.2467, 0, 0.7432], ["Se", "8j", 0.2481, 0.3331, 0.7456]], "relaxed_in": "r²SCAN", "starting_structure": "a calculated one from the Alexandria database"}, "ground_state": {"method": "r²SCAN", "program": "dft", "energy_above_hull_meV_per_atom": 0, "magnetic_order": "antiferromagnetic"}, "notes_on_the_results": {"notes": ["Every transition is moved up by 0.69 eV, which makes the least direct gap 2.15 eV, as in HSE06. The band gap in HSE06 is 2.11 eV, and without phonons nothing is absorbed between the two.", "The transition across r²SCAN's least direct gap is forbidden or nearly so: its Kane energy 2|p|²/m is under 0.01 eV. The first transition at that point whose mean Kane energy is 1 eV or more lies 2.80 eV higher.", "Some polarisation reaches 1 per μm at 2.29 eV, and at 2.38 eV all of them do, a spread of 0.09 eV. The first polarisation lies at 11° from b and the last nearly perpendicular to the ab plane, 84° apart.", "Up to 9 eV, the mean ε₂, smoothed by 0.1 eV, has peaks of 5.8 at 3.0 eV, 6.8 at 5.4 eV and 9.9 at 7.5 eV.", "The mean index rises by 0.5106 from 656 to 486 nm, for an Abbe number of 3.8, which doesn't count, since the crystal absorbs at or near those wavelengths.", "Sunlight (AM1.5G) offers 12.3 mA/cm² above the band gap of 2.11 eV, of which a film 500 nm thick on a mirror, with no reflection at its front, absorbs 9.0. With only the radiative loss of a perfect absorber with that gap, a film's efficiency would be 15.0%.", "The remaining notes are on the crystal's structure and ground state.", "The ground state's band edges weren't searched for again with spin–orbit coupling, so its gap with that may be too wide."]}, "run_times": {"this_property": ["HSE06 single point with band energies, 2 runs (24 atoms, 18 k-points, bands at 8 k-points, spin-polarised): 6.3 to 15 min each on 32 vCPUs.", "PBEsol+U single point, 2 runs (24 atoms, 9 k-points, spin-polarised): 20 s to 2.0 min each on 4 vCPUs (Intel Xeon).", "PBEsol+U single point (24 atoms, 9 k-points, spin-polarised): 47 s on 16 vCPUs (AMD EPYC).", "PBEsol+U search for the lowest filling of the orbitals (24 atoms, 9 k-points, spin-polarised, light settings): 5.8 min on 4 vCPUs (Intel Xeon).", "r²SCAN single point with independent-particle optics, 2 runs (24 atoms, 96 k-points, spin-polarised): 59 s (1 k-point for the optics, 58 empty bands) and 42 min (121 empty bands, k·p interpolation between the k-points) on 16 vCPUs (AMD EPYC).", "Together these used 23 vCPU-hours."]}}